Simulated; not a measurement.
{"formula": "CuCrO2", "space_group": "R-3m", "property": "the optical frequencies, with the atoms that move in each", "method": {"name": "lattice dynamics at Γ, starting from the crystal as relaxed in BEEF-vdW", "program": "VASP 6.6.1", "run_in": "BEEF-vdW", "as_run": ["VASP calculated the vibrations at Γ from displacements in BEEF-vdW, for the relaxed crystal, in its magnetic order and averaged over that order's domains."], "in_general": "The harmonic frequencies at the zone centre of the primitive cell are calculated in the ground state's own method and magnetic order, for a metal or an insulator. They leave out the longitudinal shift, anharmonicity and the rest of the zone, so they can't show that a crystal is stable. Against 15 or more crystals' measurements, r²SCAN's and HSE06's highest frequency was typically 2 or 3% off, more if soft. Our DFT code gives the force constants, or VASP the forces on displaced atoms, from which our own scripts take them. The scripts impose the crystal's symmetry and the acoustic sum rule, and find the modes."}, "notes": ["VASP calculated the vibrations at Γ from displacements in BEEF-vdW, for the relaxed crystal, in its magnetic order and averaged over that order's domains."], "structure": {"cell": {"a": 3.01, "c": 17.365}, "sites": [["Cu", "3a", 0, 0, 0], ["Cr", "3b", 0, 0, 0.5], ["O", "6c", 0, 0, 0.1079]], "relaxed_in": "BEEF-vdW", "starting_structure": "a measured one from the Crystallography Open Database"}, "values": {"lowest_optical_vibration_at_Γ_in_cm⁻¹": 136, "highest_vibration_at_Γ_without_the_longitudinal_shift_in_cm⁻¹": 639}, "notes_on_the_results": {"notes": ["Optical vibrations at Γ in cm⁻¹, each with the element that has the largest share of its kinetic energy: 136 (×2, 56% Cu), 351 (52% Cr), 421 (×2, 100% O), 462 (×2, 68% O), 630 (78% O), 639 (100% O). In a polar crystal these are the transverse frequencies.", "Each element's frequency in cm⁻¹, if one of its atoms moved in every primitive cell, all in step, with the other atoms held, as a root mean square over sites and directions: Cu 199, Cr 295 and O 477. That leaves out the forces between an atom and its own copies, the nearest 3.0 Å away, so an atom that moved alone could be far faster. The root mean square of all the frequencies at Γ, with the three acoustic ones as zero, is 381 cm⁻¹."]}, "run_times": {"this_calculation": ["VASP, BEEF-vdW forces in one displaced cell for Γ phonons, 30 runs (16 atoms, 96 k-points, spin-polarised): 6.5 to 12 min each on 16 vCPUs, summing to 4.1 h."]}}